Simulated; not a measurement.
{"formula": "Pd4InSe8", "space_group": "F-43m", "property": "orbital make-up of the electronic states", "method": {"name": "r²SCAN, with Löwdin's projections of the states", "program": "our DFT code", "known_error": "In our tests on 61 crystals, our DFT code and VASP agreed within 0.05 eV on a centre and 1 point on a share nine times in ten, but another choice of orbitals often changes a share by 10 to 60% of itself, and typically moves a centre by 0.1 eV, or by 0.3 for an early metal's d and 0.7 for a metal's p."}, "notes": ["Our DFT code projects the states on free atoms' orbitals, made orthogonal by Löwdin's method, and our own script averages over energy, so counts and shares are approximate.", "A shell's centre is the mean energy of the middle 80% of its filled states, over all its element's atoms, and its marks are the means around their 10% and 90% points. Its count includes its share of the bonds, so a formally empty shell has one too.", "Energies are from the Fermi level, and states are counted down to −12 eV, or −17 for In 5s, In 5p and Se 4p. A shell may have gaps between its marks, so its centre is a mean and needn't be a level. Weight in a distant band can pull a mark far out, and the centre too.", "Densities of states are of both spins, and are converged to about 5%, except beside narrow peaks and in dips. Those at the Fermi level are averaged over about 0.1 eV, so beside a steep edge they take in its tail.", "The rest of the states lies in shells that aren't named, such as most elements' outer s, or in no orbital, as between the atoms. Most metals' empty p shells aren't projected on, so their neighbours' counts and shares take in part of that weight.", "These states are calculated without spin–orbit coupling, which would split In 5p and Se 4p."], "values": {"filled_shells": {"Pd 4d": {"electrons_per_atom": 8.8, "centre_eV": -3.93, "lower_mark_eV": -5.5, "upper_mark_eV": -2.1}, "In 5s": {"electrons_per_atom": 1.1, "centre_eV": -6.57, "lower_mark_eV": -12.9, "upper_mark_eV": -2.9}, "In 5p": {"electrons_per_atom": 1.6, "centre_eV": null, "lower_mark_eV": null, "upper_mark_eV": -1.4}, "Se 4p": {"electrons_per_atom": 4.3, "centre_eV": -3.54, "lower_mark_eV": -5.8, "upper_mark_eV": -1.1}}, "states_at_the_fermi_level_per_eV_per_atom": 0.69, "mean_states_per_eV_per_atom_in_ranges_from_the_fermi_level": {"−1.5 to 0 eV": 0.37, "−0.3 to 0 eV": 0.6, "0 to 0.3 eV": 0.61, "0 to 1.5 eV": 0.67}, "shares_at_the_fermi_level_percent": {"Se 4p": 58, "Pd 4d": 31, "In 5p": 3, "In 5s": 1, "the rest": 7}, "states_at_the_fermi_level_per_eV_per_atom_of_its_element": {"Pd 4d": 0.69, "In 5s": 0.07, "In 5p": 0.31, "Se 4p": 0.64}}, "structure": {"cell": {"a": 10.72}, "sites": [["Pd", "16e", 0.3817, 0.3817, 0.3817], ["In", "4a", 0, 0, 0], ["Se", "16e", 0.1406, 0.1406, 0.1406], ["Se", "16e", 0.6145, 0.6145, 0.6145]], "relaxed_in": "r²SCAN", "starting_structure": "a calculated one from the Alexandria database"}, "ground_state": {"method": "r²SCAN", "program": "our DFT code", "energy_above_hull_meV_per_atom": 85, "magnetic_order": "none"}, "notes_on_the_results": {"notes": ["Part of In 5p lies far down, among the s bands, which pull its lower mark down to −13.8 eV, and can pull its centre too, which comes out at −5.91 eV, so neither is given as a value.", "Within 1.5 eV of the Fermi level the density of states, per eV and atom and averaged over about 0.1 eV, is highest (1.29) at +0.80 eV. It stays above half of that from +0.58 to +1.23 eV. Within 1.5 eV of the Fermi level it is lowest (0.019) at +1.45 eV."]}, "run_times": {"this_property": ["Our DFT code, r²SCAN single point with density of states (13 atoms, 6×6×6 k-mesh, 11×11×11 k-mesh for the density of states): 37 s on 16 vCPUs (Intel Xeon)."]}}